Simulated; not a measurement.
{"formula": "InS", "space_group": "I4/mmm", "property": "effective masses", "method": {"name": "r²SCAN without spin–orbit coupling or phonons, as the bare bands' conductivity masses, averaged over each edge's carriers at 300 K", "program": "The DFT code and BoltzTraP2 26.3.1"}, "notes": ["A carrier's mass is the harmonic mean over directions.", "The distance to the next band is the least at one k-point, among the states within 0.1 eV of the edge.", "Coordinates of k are in the reciprocal axes of the conventional cell."], "caution": "Some of these results are doubtful; see the notes after them.", "values": {"electron_mass_mₑ": 0.34, "electron_masses_by_direction_mₑ": {"in the ab plane": 0.95, "along c": 0.15}, "electron_density_of_states_mass_mₑ": 0.85, "effective_density_of_conduction_states_at_300_K_per_cm3": 1.9e+19, "conduction_bottom_at": "zone-boundary point k = (0.5, 0.5, 0.5)", "distance_to_the_next_conduction_band_eV": 3.77, "hole_mass_mₑ": 0.29, "hole_masses_by_direction_mₑ": {"in the ab plane": 0.23, "along c": 0.59}, "hole_density_of_states_mass_mₑ": 0.75, "effective_density_of_valence_states_at_300_K_per_cm3": 1.6e+19, "valence_top_at": "near k = (0.37, 0, 0)", "distance_to_the_next_valence_band_eV": 1.42}, "measured": ["Measured on InS (orthorhombic, Pnnm): electron mass 0.4 m_e."], "structure": {"cell": {"a": 3.98, "c": 11.274}, "sites": [["In", "4e", 0, 0, 0.1239], ["S", "4e", 0, 0, 0.3481]], "relaxed_in": "r²SCAN", "starting_structure": "a calculated one from the Materials Cloud three-dimensional crystals database, as copied in the data set Massive Atomic Diversity"}, "ground_state": {"method": "r²SCAN", "program": "dft", "energy_above_hull_meV_per_atom": 44, "magnetic_order": "none"}, "notes_on_the_results": {"notes": ["The gap of these bands, 0.30 eV, is well under HSE06's with spin–orbit coupling, 0.62, so a light band's mass is probably too light.", "The remaining notes are on the crystal's structure and ground state.", "The crystal lies 44 meV per atom above another structure of this formula, one built by analogy with a form of InSe, in space group P6_3/mmc.", "Another structure of this formula, a measured one (COD 1540925) in space group Pnnm, lies 39 meV per atom below the crystal.", "In r²SCAN, a gap as narrow as this crystal's is often half the real one, or less."], "on_the_method": {"known_error": "These bands' gap is far from HSE06's, which our tests don't cover, and a light band's mass can then be off by a factor of two or more."}}, "run_times": {"this_property": ["r²SCAN single point with band energies, 7 runs (4 atoms, 243 k-points): from 3 s (bands at 65 k-points) to 8 s (bands at 320 k-points) on 4 vCPUs, summing to 41 s.", "BoltzTraP2, band interpolation and Boltzmann transport (4 atoms, 2 bands, 784 irreducible k-points): 33 s on 4 vCPUs (Intel Xeon).", "Together these used 4.9 vCPU-minutes."]}}